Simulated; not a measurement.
{"formula": "KYb(BH4)4", "space_group": "C2/c", "property": "refractive index and optical absorption", "method": {"name": "r²SCAN by independent particles, moved to HSE06's gap, without excitons, local fields, phonons or spin–orbit coupling", "program": "dft", "known_error": "We have no test on compounds of ytterbium, and in our tests on 54 other crystals with direct gaps over 1.2 eV, it missed the refractive index measured below the gap by 3% on average."}, "notes": ["Spin–orbit coupling, which is left out, splits a partly filled f shell, and may change the gap and this spectrum markedly.", "The onsets share the error of HSE06's gap. We have no test on such magnets, and in our tests on 44 magnetic insulators of 3d metals HSE06 missed the measured gap by 0.7 eV on average.", "Coordinates of k are in the reciprocal axes of the conventional cell.", "The remaining notes are on the crystal's structure and ground state.", "r²SCAN binds trivalent Yb too weakly, by about 0.6 eV for each Yb atom beyond its usual error, and divalent YbCl₂ by 0.4, in our tests against measurement. It also puts Yb's filled 4f levels too high, which narrows the gap of a compound of divalent Yb or closes it.", "Beside the open 4f shell of trivalent Ce, Eu or Yb, the gap in r²SCAN usually opens at the 4f levels, and was 4 to 8 times too narrow in our tests on five oxides.", "With spin–orbit coupling a gap in r²SCAN is usually too narrow, so it needn't be nearer the real one than the gap without.", "r²SCAN can choose the wrong magnetic order, or give one to a crystal that really has none."], "caution": "Some of these results are doubtful; see the notes after them.", "structure": {"cell": {"a": 8.298, "b": 12.412, "c": 9.612, "beta": 90.37}, "sites": [["K", "4a", 0, 0, 0], ["Yb", "4e", 0, 0.3659, 0.25], ["B", "8f", 0.0009, 0.2575, 0.0416], ["B", "8f", 0.237, 0.4817, 0.2508], ["H", "8f", 0.0053, 0.2087, 0.9344], ["H", "8f", 0.0201, 0.3545, 0.4807], ["H", "8f", 0.1084, 0.2283, 0.3805], ["H", "8f", 0.1285, 0.2509, 0.1086], ["H", "8f", 0.1407, 0.4905, 0.8403], ["H", "8f", 0.1468, 0.0391, 0.249], ["H", "8f", 0.1662, 0.4844, 0.1378], ["H", "8f", 0.2278, 0.1137, 0.7278]], "relaxed_in": "r²SCAN", "starting_structure": "a measured one from the Crystallography Open Database"}, "values": {"refractive_index_at_long_wavelengths": 1.47, "electronic_permittivity": 2.17, "refractive_index_at_589_nm": 1.49, "refractive_index_at_589_nm_by_polarisation": {"along b": 1.48, "at 14° from a": 1.48, "at 14° from c": 1.49}, "birefringence_at_long_wavelengths": 0.012, "birefringence_at_589_nm": 0.013, "abbe_number": 62, "onset_of_direct_absorption_at_1_per_μm_eV": 4.37, "onset_above_band_gap_eV": 0.01, "onset_of_direct_absorption_at_10_per_μm_eV": 5.66, "direct_absorption_at_589_nm_per_μm": 0, "efficiency_of_an_ideal_solar_cell_0.5_μm_thick_by_direct_absorption_percent": 0.0}, "ground_state": {"method": "r²SCAN", "program": "dft", "energy_above_hull_meV_per_atom": 31, "magnetic_order": "antiferromagnetic", "kind_of_order_is_decided_in_this_method": false}, "notes_on_the_results": {"notes": ["The shift to HSE06's gap, of 3.45 eV, is probably set by d or f levels. It would then be false for the other transitions, and this spectrum far from the real one.", "Every transition is moved up by 3.45 eV, which makes the least direct gap 4.37 eV, as in HSE06. That is also its band gap, to within 0.02 eV.", "The transition across r²SCAN's least direct gap, at the zone-boundary point k = (0, 1, 0), is forbidden or nearly so: its Kane energy 2|p|²/m is under 0.01 eV. No transition at that point up to 3.0 eV higher has a mean Kane energy of 1 eV.", "The polarisations' onsets lie close together: their spread, from where one reaches 1 per μm to where all do, is 0.02 eV.", "Up to 11 eV, the mean ε₂, smoothed, has a peak of 0.43 at 5.7 eV.", "The shift exceeds the gap that it corrects, so the strength of the absorption near the edge is uncertain. Where that absorption is strong, the index is uncertain too, even at long wavelengths. In a magnet one shift for all transitions is crude, and those within an ion's own shell, which colour many such crystals, are missing. r²SCAN misplaces the f levels of Yb, so the transitions from or to them are unreliable.", "The remaining notes are on the crystal's structure and ground state.", "The crystal's relaxation began in space group Cmcm with 44 atoms in the primitive cell, and didn't keep that symmetry.", "The magnetic order is undecided, since the lowest states are too close to rank with confidence.", "The gap depends on the order: in r²SCAN and on the same k-points, another state, with a net moment of 1.0 μB per formula unit, has a gap that is 0.06 eV narrower."]}, "run_times": {"this_property": ["HSE06 single point with band energies (44 atoms, 18 k-points, bands at 9 k-points, spin-polarised): 28 min on 16 vCPUs (AMD EPYC).", "r²SCAN single point with independent-particle optics, 2 runs (44 atoms, 80 k-points, spin-polarised): 3.2 min (1 k-point for the optics, 64 empty bands) and 18 min (125 empty bands) on 16 vCPUs (AMD EPYC).", "Together these used 13 vCPU-hours."]}}